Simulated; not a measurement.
{"formula": "Bi2NiO6", "space_group": "Pnnm", "property": "magnetic ordering temperature, exchange couplings and magnons", "method": {"name": "r²SCAN+U (U = 2.4 eV on Ni) fit to collinear orders' energies, with a classical Monte Carlo", "program": "The DFT code and UppASD 6.0.2", "known_error": "On oxides and fluorides with a U it was mostly too low, and came within a quarter of the measured ordering temperature for 7 of 9 in our first test but only 1 of 11 in a second, where it gave 0.1 to 2 times the measured one, and it was far too high for a ferromagnetic iodide."}, "notes": ["These values belong to the calculated collinear order, which may well not be the real one, and another order would have others.", "The couplings are from the energies of collinear orders, with the relaxed crystal held. 16 runs were made, in cells of up to 36 atoms. The k-meshes have 36 to 72 points.", "The model leaves out anisotropy, which can hold a collinear order against a small gain.", "The Curie–Weiss temperature is much rougher than an ordering temperature, and can have the wrong sign where couplings compete.", "A coupling's neighbours are the number of such pairs that an atom of its first site has, on average.", "With the same couplings, quantum spins S would have mean-field and Curie–Weiss temperatures (S + 1)/S times as large as these classical ones.", "With a U the couplings and magnons may still be too strong. Classical spins order too low, which can hide that in the temperature.", "The values leave out spin–orbit coupling.", "The remaining notes are on the crystal's structure and ground state.", "The ground state's band edges weren't searched for again with spin–orbit coupling, so its gap with that may be too wide. The ground state's two gaps alone don't show whether spin–orbit coupling has inverted the bands.", "In our tests on oxides of divalent Mn or Ni, the gap in r²SCAN with a U was mostly too narrow, by up to 1.8 eV.", "r²SCAN+U can choose the wrong magnetic order, or give one to a crystal that really has none."], "caution": "Some of these results are doubtful; see the notes after them.", "values": {"neel_temperature_K": null, "mean_field_temperature_K": null, "curie_weiss_temperature_K": -10, "model_keeps_the_order": false, "magnon_bandwidth_meV": null, "mean_spins_with_what_they_induce_μB": {"Ni": 2.0}, "chief_couplings": [{"pair": "Ni–Ni", "distance_Å": 4.89, "neighbours": 2, "spins": "opposed", "J_meV": -1.66}, {"pair": "Ni–Ni", "distance_Å": 5.77, "neighbours": 8, "spins": "half opposed", "J_meV": 0.45}, {"pair": "Ni–Ni", "distance_Å": 7.3, "neighbours": 2, "spins": "opposed", "J_meV": -0.6}, {"pair": "Ni–Ni", "distance_Å": 8.95, "neighbours": 2, "spins": "parallel", "J_meV": -0.88}]}, "structure": {"cell": {"a": 4.893, "b": 5.418, "c": 8.948}, "sites": [["Bi", "4e", 0, 0, 0.1867], ["Ni", "2c", 0, 0.5, 0], ["O", "4g", 0.1968, 0.178, 0], ["O", "8h", 0.2313, 0.6646, 0.1632]], "relaxed_in": "r²SCAN+U (U = 2.4 eV on Ni)", "starting_structure": "a calculated one from the Alexandria database"}, "ground_state": {"method": "r²SCAN+U", "program": "dft", "energy_above_hull_meV_per_atom": 45, "magnetic_order": "antiferromagnetic"}, "notes_on_the_results": {"notes": ["They are fitted to E = −Σ J e·e over pairs of unit vectors, so a positive J favours parallel spins. There are 5 couplings, out to 8.9 Å, which take in those of longer bonds. Of the couplings, 1 is too small to tell from none, and taken as none. The fit has no separate term for one bond within that reach. The fit misses the energies by 0.23 meV per spin, where those energies span 8.0 meV per spin. So large a misfit could hide weak couplings that matter, so the results are rough. One of the orders lies 1.7 meV per spin below the calculated order.", "All of one atom's couplings add up to: Ni +2.76 meV. In such a sum each counts as positive where it favours this order. In the model, parallel spins lie 2.7 meV per spin above this order, with the structure held.", "Cooled in UppASD, the model ends in a spiral or canted state, 1.8 meV per spin below this order. That gain is 56.0% of the cooled state's energy. In that state the Ni–Ni pairs at 5.77 Å that are opposed in this order have a mean cosine of 0.00, and the Ni–Ni pairs at 8.95 Å that are parallel in this order have a mean cosine of −1.00.", "In a classical Monte Carlo (UppASD) the cooled state orders at 16 K, against 24 K in mean field. Since that state isn't the collinear order that was calculated, neither of its temperatures is given as a value.", "The remaining notes are on the crystal's structure and ground state.", "Another structure of this formula, one from the Materials Project in space group P4_2/mnm, lies 32 meV per atom below the crystal."]}, "run_times": {"this_property": ["r²SCAN+U single point, 15 runs (spin-polarised): from 12 s (18 atoms, 72 k-points) to 30 s (36 atoms, 54 k-points) on 16 vCPUs, summing to 5.0 min.", "r²SCAN+U single point (18 atoms, 72 k-points, spin-polarised): 25 s on 4 vCPUs (AMD EPYC).", "UppASD, classical Heisenberg Monte Carlo temperature scan with the model's ground state (4 spins and 28 couplings per cell, supercells of some thousands of spins): 28 s on 16 vCPUs (AMD EPYC).", "Together these used 89 vCPU-minutes."]}}